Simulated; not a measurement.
{"formula": "LiTiS2", "space_group": "R-3m", "property": "relaxed structure and formation energy", "method": {"name": "r²SCAN", "program": "dft", "known_error": "On compounds other than oxides and halides in our tests, it missed measured formation enthalpies by 0.06 eV per atom and volumes by 1.6% on average. Its competing phases and elements may have used one too. Put on one zero, their energies agreed within 0.13 meV per atom in nine of ten, but about one magnetic run in fifty ended in another state."}, "notes": ["A learned potential took the relaxation's first steps, and DFT finished it. No distortion of lower symmetry was looked for, except any that an order of spins or orbitals brings, so the crystal may be unstable against one.", "The hull is built from a list of measured and predicted phases of these elements, in the same method. Most of those were relaxed by a learned potential and then loosely by DFT, which in a few left the potential's cell as it was.", "In our tests the cohesive energies of 22 transition metals missed by 0.4 eV per atom on average, and a compound carries its elements' errors in proportion.", "The states at the Fermi level are averaged over about 0.1 eV.", "The formation energy is relative to bcc Li, ω-Ti (lower in r²SCAN than its usual form) and orthorhombic S₈.", "A real form can lie above another if it is made at high pressure or temperature. DFT can also misrank two forms, as r²SCAN puts rutile above anatase, and hcp Co above bcc.", "Without a U, r²SCAN can turn an insulating sulfide or selenide with moments into a metal, as r²SCAN did GaV₄S₈ in our tests, though most such metals had no gap in HSE06 either.", "r²SCAN can give a metal moments that are too large, or that the real one lacks, and can choose the wrong order."], "structure": {"cell": {"a": 3.516, "c": 18.205}, "sites": [["Li", "3a", 0, 0, 0], ["Ti", "3b", 0, 0, 0.5], ["S", "6c", 0, 0, 0.2452]], "relaxed_in": "r²SCAN", "before_relaxation": {"source": "a calculated one from the Materials Project", "space_group": "R-3m", "cell": {"a": 3.512, "c": 18.196}, "sites": [["Li", "3a", 0, 0, 0], ["Ti", "3b", 0, 0, 0.5], ["S", "6c", 0, 0, 0.2454]]}}, "values": {"formation_energy_eV_per_atom": -1.626, "energy_above_hull_meV_per_atom": 7, "cohesive_energy_eV_per_atom": 4.67, "band_gap_eV": 0.0, "states_at_fermi_level_per_eV_per_atom": 0.24, "unenhanced_sommerfeld_coefficient_mJ_per_K2_per_mol_of_atoms": 0.56, "density_g_per_cm3": 3.04, "volume_Å3_per_atom": 16.25, "magnetic_order": "antiferromagnetic", "kind_of_order_is_decided_in_this_method": true, "net_moment_μB_per_formula_unit": 0.0, "dimensions_of_bonding": 3, "is_polar": false, "nearest_neighbours_Å": {"Ti–S": 2.48, "Li–S": 2.59}, "neighbours": {"Li": "6 S at 2.59 Å [LiS₆ octahedron, angles 86 to 94°]", "Ti": "6 S at 2.48 Å [TiS₆ octahedron]", "S": "3 Ti at 2.48 Å and 3 Li at 2.59 Å"}, "shortest_distances_of_other_pairs_Å": {"Li–Li": 3.52, "Ti–Ti": 3.52, "Li–Ti": 3.65}, "lowest_mixture_of_other_formulas": [{"formula": "Li2Ti3S6", "space_group": "C2/m", "share_of_atoms": 0.458, "formation_energy_eV_per_atom": -1.611, "structure_is_from": "Alexandria"}, {"formula": "Ti3S4", "space_group": "P6_3/m", "share_of_atoms": 0.292, "formation_energy_eV_per_atom": -1.663, "structure_is_by_analogy": true}, {"formula": "Li2S", "space_group": "Fm-3m", "share_of_atoms": 0.25, "formation_energy_eV_per_atom": -1.511, "structure_is_from": "the Materials Project"}], "energy_above_that_mixture_meV_per_atom": -25}, "measured": ["Measured on LiTiS2 (P-3m1): volume 16.03 Å³/atom (diffraction)."], "notes_on_the_results": {"notes": ["Through its 6 S, Li shares edges with 6 Li and 6 Ti, and corners with 6 Ti. Through its 6 S, Ti shares edges with 6 Li and 6 Ti, and corners with 6 Li.", "The crystal lies 7 meV per atom above another structure of this formula, a measured one (COD 1529788) in space group P-3m1. That structure has a formation energy of −1.633 eV per atom and 16.2 Å³ per atom, and is listed with 4 atoms in its primitive cell. On its own mesh of k-points, that structure's gap is zero in r²SCAN (a full calculation may find another magnetic order, and a gap that differs by about 1 eV).", "The relaxed crystal is itself among the listed phases, one from the Materials Project, and the Materials Project or the COD lists a sample in its space group.", "Its electrons could fill whole bands, but these overlap the next by at least 0.80 eV."]}, "run_times": {"relaxation_and_ground_state": ["r²SCAN single point, 6 runs: from 8 s (4 atoms, 196 k-points, spin-polarised) to 21 s (4 atoms, 1,024 k-points, spin-polarised, light settings) on 4 vCPUs (AMD EPYC), summing to 74 s.", "r²SCAN single point, 9 runs (spin-polarised): from 6 s (16 atoms, 256 k-points, light settings) to 37 s (16 atoms, 1,200 k-points) on 16 vCPUs (AMD EPYC), summing to 1.9 min.", "r²SCAN relaxation (4 atoms, 578 k-points, spin-polarised, 7 steps): 20 s on 4 vCPUs (AMD EPYC).", "r²SCAN relaxation, 4 runs (spin-polarised): from 17 s (4 atoms, 4,000 k-points, 6 steps) to 24 s (4 atoms, 4,800 k-points, 6 steps) on 16 vCPUs (AMD EPYC), summing to 80 s.", "r²SCAN single point with band energies (8 atoms, 2,400 k-points, bands at 208 k-points, spin-polarised): 16 s on 16 vCPUs (AMD EPYC).", "Together these used 63 vCPU-minutes."]}}